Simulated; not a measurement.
{"formula": "Rb6Au2OBr2", "space_group": "C2/m", "property": "electric field gradients and quadrupole couplings", "method": {"name": "r²SCAN+rVV10", "program": "dft", "known_error": "These runs use's own PAW data, which differ from the ground state's."}, "notes": ["The gradients are for atoms at rest. Vzz is the tensor's principal value of largest size. A coupling is the size of eQVzz/h, for the isotope's tabulated quadrupole moment Q (Stone, IAEA, INDC(NDS)-0833, 2021). A site's number counts its element's sites in the structure's order.", "Spin–orbit coupling is left out, which can move the gradients at and beside Au. In our tests it moved some heavy elements' by next to nothing, and Bi's in Bi₂Se₃ by over half.", "The remaining notes are on the crystal's structure and ground state.", "In our tests on compounds of Rh, Ir, Pd, Pt or Au with oxygen or a halogen, the gap in r²SCAN+rVV10 was typically 30 to 50% narrower than HSE06's, which may itself be too wide."], "caution": "Some of these results are doubtful; see the notes after them.", "values": {"sites": {"Rb1": {"Vzz_1e21_V_per_m2": -2.83, "asymmetry": 0.0, "isotope": "87Rb", "quadrupole_coupling_size_MHz": 9.12, "highest_NQR_line_MHz": 4.56}, "Rb2": {"Vzz_1e21_V_per_m2": -6.68, "asymmetry": 0.76, "isotope": "87Rb", "quadrupole_coupling_size_MHz": 21.5, "highest_NQR_line_MHz": 11.8}, "Au": {"Vzz_1e21_V_per_m2": -2.56, "asymmetry": 0.03, "Vzz_axis": "at 59° to its shortest bond (to Rb)", "isotope": "197Au", "quadrupole_coupling_size_MHz": 33.9, "highest_NQR_line_MHz": 17.0}, "O": {"Vzz_1e21_V_per_m2": -0.8, "asymmetry": 0.88, "isotope": "17O", "quadrupole_coupling_size_MHz": 0.493, "highest_NQR_line_MHz": 0.133}, "Br": {"Vzz_1e21_V_per_m2": 1.71, "asymmetry": 0.03, "isotope": "79Br", "quadrupole_coupling_size_MHz": 12.8, "highest_NQR_line_MHz": 6.4}}}, "structure": {"cell": {"a": 8.4, "b": 13.559, "c": 8.096, "beta": 109.83}, "sites": [["Rb", "4i", 0.1867, 0, 0.2845], ["Rb", "8j", 0.2088, 0.1463, 0.7099], ["Au", "4g", 0, 0.1897, 0], ["O", "2c", 0, 0, 0.5], ["Br", "4h", 0, 0.3439, 0.5]], "relaxed_in": "r²SCAN+rVV10", "starting_structure": "a calculated one from the Alexandria database"}, "ground_state": {"method": "r²SCAN+rVV10", "program": "dft", "energy_above_hull_meV_per_atom": 83, "magnetic_order": "none"}, "notes_on_the_results": {"notes": ["By Löwdin's projections in the DFT code, Au's d orbitals hold 9.96 electrons, and dxy + dx²−y² − (dxz + dyz)/2 − dz² is 0.00, with z along the axis of Vzz. These counts move charge from anions to cations, so they compare only between sites with like neighbours, and to about 0.03 electron. A positive imbalance makes Vzz more positive, but uneven p orbitals, which aren't counted, often outweigh it.", "The gradient at Au is less sure than the known error says. Those of linear gold(I) were 11 to 38% too small, and those of square-planar gold(III) up to 1.9 mm/s off, most of all where the measured one is near zero.", "Where the asymmetry is near 1, Vzz's sign and axis say little."]}, "run_times": {"this_property": ["r²SCAN+rVV10 single point with electric field gradients (11 atoms, 100 k-points): 62 s on 4 vCPUs (Intel Xeon).", "r²SCAN+rVV10 single point (11 atoms, 100 k-points): 18 s on 16 vCPUs (Intel Xeon).", "Together these used 8.9 vCPU-minutes."]}}